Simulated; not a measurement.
{"material": "amorphous SiO₂/largely crystalline HfO₂ with an oxide layer of 75% Ga and 25% Sc", "family": "dipole layers between amorphous silica and largely crystalline hafnia", "design": {"dopant": "Sc", "codopant": "Ga", "share": 75}, "added_cations_1e14_per_cm2": {"Ga": 5.44, "Sc": 1.81}, "method": "Learned potentials made this structure. NEP89 quenched the two films, and PET-MAD relaxed them, and then, with every mass set to 25 u, melted the middle of the stack at 5000 K, held it at 3200 K for 4.5 ps, cooled it to 1400 K in 9 ps and then to 100 K, and relaxed it. r²SCAN at 500 eV (PAW, Γ point, dipole correction) then relaxed it for up to 12 steps, towards 0.12 eV/Å. Atoms tagged 0 stayed where the potentials put them, and those tagged 2 moved as one body. The undoped stacks' and crystalline oxides' values were calculated beforehand in the DFT code, with the same PAW files. A threshold shift is the vacuum step of a blank, which is the same stack with a layer of HfO₂, less this stack's.", "check_against_measurements": "This method missed its check: for six elements, differences between mean shifts were 0.32 V off, where 0.25 was allowed and predicting no change gives 0.44. That supports a large change's direction, and not its size. The other quantities are unchecked. No measured shift was compared for Ga. Measured with Sc alone, in other stacks: −0.05 V for a whole film of its oxide, with fixed charge taken out (Adachi et al., ECS Transactions 11(4), 157, 2007).", "limits": "There is no silicon channel, gate metal or fixed charge, and the layer was put at the interface by hand. The potentials have no explicit long-range electrostatics. PET-MAD's energies favour large dipoles more than r²SCAN's do, so it probably exaggerates differences between layers. The slab's free faces can set its gap. The melt's height is fixed by an assumed volume for each oxide, which the added thickness mostly repeats.", "note": "This is one small glass. Its step scatters from glass to glass by 0.6 to 1.2 V, depending on the layer, so only the mean of many is a prediction. A state's shares are as the DFT code divides it among the atoms, and another division would give other shares.", "zero_of_the_shifts": "The blank only adds HfO₂ to HfO₂, which should shift nothing, yet its vacuum step lies 0.26 ± 0.05 V from that of the stack with no layer, for an unknown cause. So the zero of these shifts is unsure by about that much, and those from the blank were mostly more negative than the measured ones.", "threshold_shift_of_all_cells_V": {"mean": 0.043, "standard_error": 0.068, "cells": 127, "mean_from_the_stack_with_no_layer": 0.308}, "r2SCAN": {"vacuum_step_hafnia_less_silica_eV": -0.717, "slab_gap_eV": 3.713, "highest_filled_state_shares": {"O": 0.94, "Si": 0.0, "Hf": 0.05, "Ga": 0.0, "Sc": 0.0}, "lowest_empty_state_shares": {"O": 0.57, "Si": 0.04, "Hf": 0.08, "Ga": 0.25, "Sc": 0.06}, "threshold_shift_V": -0.573, "largest_force_left_eV_per_angstrom": 0.113, "dopants": {"Ga": {"effective_coordination_number": 3.93, "oxygen_bond_angstrom": 1.859, "share_of_its_oxygens_on_Si": 0.42, "share_of_its_oxygens_on_Hf": 0.53}, "Sc": {"effective_coordination_number": 4.13, "oxygen_bond_angstrom": 2.061, "share_of_its_oxygens_on_Si": 0.5, "share_of_its_oxygens_on_Hf": 0.5}}, "Si_O_Si_bridges": 41, "oxygens_on_one_Si": 13, "O_O_bonds": 0}, "structure_from_the_learned_potentials": {"cell_angstrom": [10.5, 10.5, 28.0], "elements": "O O O Si O Si Si Si Si O O O Si O O Si O O Si O Si O O Si O Si O Si O Si O O O O O Si O O Si O Si O O O O O O Si O O O O O O O Si O Si Si Si Si O Si O O O O O Si O O O O Hf O Hf Hf O O O O O O O O O Hf Hf O O O Hf O Hf O O O O Hf O Hf O O O Hf O Hf Hf O O O O Hf Hf Hf O Hf Hf O Hf O O O Hf Hf Hf O O O Hf O Hf O O O O O O O O Hf O O O O Ga Sc Ga Ga O Ga O O O O O O Ga O Sc O O O Ga", "tags": "10100111100101111100001100001000111111010101001000010001111010110101010022122122122221112121112222212211211121221221111211112212122111212111122211111111111111111111", "positions_angstrom": [[2.901, 5.102, 9.916], [8.64, 5.703, 7.284], [2.27, 9.771, 8.862], [5.654, 4.928, 6.474], [6.681, 10.021, 8.583], [6.08, 0.994, 8.865], [10.213, 5.693, 13.17], [3.703, 6.245, 10.722], [1.618, 4.804, 8.971], [6.353, 4.644, 7.92], [8.553, 8.902, 7.165], [1.821, 3.001, 12.023], [1.719, 0.686, 8.264], [8.331, 0.395, 11.978], [3.21, 0.758, 11.963], [3.119, 10.37, 13.469], [4.79, 1.138, 9.859], [0.67, 0.589, 12.189], [2.967, 1.622, 5.695], [2.766, 3.223, 5.384], [8.082, 9.222, 8.663], [2.188, 3.916, 7.753], [7.449, 7.847, 9.332], [1.67, 1.538, 11.374], [8.873, 7.211, 5.136], [7.969, 4.474, 8.13], [9.904, 9.843, 5.124], [2.728, 4.519, 6.338], [9.849, 4.628, 11.987], [0.227, 0.651, 5.665], [0.451, 7.987, 6.506], [4.494, 1.259, 5.202], [9.495, 2.276, 10.786], [9.048, 10.221, 9.54], [8.422, 4.466, 9.679], [3.156, 8.438, 8.978], [1.587, 1.471, 9.733], [0.888, 6.771, 12.802], [8.563, 2.838, 5.742], [4.556, 3.082, 11.769], [8.208, 5.837, 5.713], [7.277, 1.7, 9.724], [2.876, 1.287, 7.29], [8.806, 6.445, 13.405], [8.455, 3.114, 7.356], [5.592, 3.574, 5.608], [5.27, 6.484, 10.344], [9.53, 8.482, 5.952], [0.432, 0.506, 7.281], [6.58, 5.996, 5.665], [1.726, 0.815, 5.003], [2.872, 7.617, 10.383], [4.114, 5.325, 6.599], [0.811, 6.047, 8.292], [7.326, 1.817, 5.327], [1.687, 7.724, 13.866], [5.851, 0.881, 12.326], [4.742, 1.537, 11.444], [5.921, 7.962, 9.973], [1.43, 6.865, 7.04], [8.528, 0.989, 10.484], [1.761, 5.754, 5.889], [9.653, 3.883, 10.571], [0.505, 4.003, 9.748], [8.563, 4.352, 5.057], [6.071, 8.833, 11.307], [5.712, 1.647, 7.441], [4.762, 8.582, 8.973], [5.797, 2.002, 5.87], [2.855, 6.861, 14.649], [2.737, 7.598, 7.67], [9.898, 2.016, 5.361], [8.091, 2.993, 21.183], [9.565, 9.992, 22.568], [8.843, 10.291, 14.381], [9.566, 2.992, 22.568], [1.727, 8.242, 21.465], [6.776, 8.476, 19.382], [0.361, 4.74, 22.936], [2.84, 6.492, 21.18], [1.54, 1.311, 19.299], [5.562, 6.494, 20.986], [8.42, 1.243, 22.996], [3.168, 4.742, 22.994], [8.089, 6.495, 21.184], [3.144, 9.443, 16.641], [5.044, 6.072, 18.779], [2.669, 7.851, 17.616], [0.36, 8.243, 22.939], [4.578, 9.95, 14.046], [5.56, 9.992, 20.987], [5.346, 10.014, 18.945], [6.681, 4.688, 19.337], [0.153, 6.247, 18.917], [0.314, 2.991, 20.98], [5.609, 1.242, 22.943], [2.843, 2.992, 21.18], [8.42, 8.244, 22.997], [4.314, 2.991, 22.57], [6.057, 9.642, 17.042], [6.978, 1.244, 21.472], [3.167, 1.243, 22.993], [3.391, 4.038, 14.64], [1.469, 3.18, 16.719], [6.979, 4.743, 21.47], [0.683, 8.267, 14.993], [7.559, 8.118, 17.612], [0.124, 10.432, 18.867], [0.311, 9.991, 20.981], [6.467, 6.406, 17.252], [0.312, 6.493, 20.981], [8.421, 4.745, 22.996], [9.789, 9.36, 15.782], [6.976, 8.244, 21.473], [1.73, 4.741, 21.465], [5.268, 1.871, 15.223], [5.343, 2.849, 18.817], [4.586, 0.231, 16.028], [3.686, 6.13, 17.169], [4.311, 9.992, 22.571], [1.288, 8.217, 19.16], [4.208, 8.068, 18.915], [1.129, 6.444, 17.144], [7.383, 6.459, 14.73], [1.728, 1.243, 21.464], [9.565, 6.493, 22.568], [8.16, 8.06, 15.651], [5.609, 4.742, 22.94], [8.885, 6.596, 17.952], [4.312, 6.491, 22.57], [5.564, 2.992, 20.986], [7.963, 4.735, 17.725], [2.345, 9.0, 13.11], [8.167, 4.785, 15.569], [3.167, 8.242, 22.992], [0.485, 0.29, 16.716], [0.36, 1.243, 22.936], [6.502, 1.167, 19.392], [2.556, 0.838, 14.664], [9.393, 3.295, 17.14], [0.239, 3.014, 18.778], [2.839, 9.993, 21.181], [8.089, 9.993, 21.184], [5.608, 8.242, 22.946], [5.944, 7.636, 13.828], [3.259, 3.853, 12.783], [6.52, 9.686, 12.934], [9.676, 0.895, 13.195], [9.693, 3.709, 15.386], [0.314, 4.941, 14.523], [5.219, 3.639, 15.404], [5.703, 5.19, 14.524], [6.084, 3.642, 17.11], [10.281, 2.165, 14.496], [9.418, 4.576, 19.205], [4.412, 1.129, 17.95], [4.125, 4.368, 19.068], [1.222, 1.652, 15.695], [3.675, 5.734, 12.301], [2.206, 5.052, 16.079], [1.416, 4.718, 19.32], [9.485, 1.417, 19.075], [9.247, 9.253, 17.775], [4.51, 6.484, 13.869]]}, "structure_after_r2SCAN": {"cell_angstrom": [10.5, 10.5, 28.0], "elements": "O O O Si O Si Si Si Si O O O Si O O Si O O Si O Si O O Si O Si O Si O Si O O O O O Si O O Si O Si O O O O O O Si O O O O O O O Si O Si Si Si Si O Si O O O O O Si O O O O Hf O Hf Hf O O O O O O O O O Hf Hf O O O Hf O Hf O O O O Hf O Hf O O O Hf O Hf Hf O O O O Hf Hf Hf O Hf Hf O Hf O O O Hf Hf Hf O O O Hf O Hf O O O O O O O O Hf O O O O Ga Sc Ga Ga O Ga O O O O O O Ga O Sc O O O Ga", "tags": "10100111100101111100001100001000111111010101001000010001111010110101010022122122122221112121112222212211211121221221111211112212122111212111122211111111111111111111", "positions_angstrom": [[2.922, 5.104, 9.841], [8.64, 5.703, 7.284], [2.302, 9.784, 8.86], [5.654, 4.928, 6.474], [6.681, 10.021, 8.583], [6.034, 0.974, 8.854], [9.991, 5.566, 13.092], [3.682, 6.237, 10.688], [1.609, 4.805, 8.959], [6.353, 4.644, 7.92], [8.553, 8.902, 7.165], [1.613, 2.916, 11.993], [1.719, 0.686, 8.264], [8.143, 0.422, 11.824], [3.025, 0.675, 11.855], [2.847, 10.224, 13.293], [4.735, 1.05, 9.829], [0.499, 0.483, 12.111], [2.967, 1.622, 5.695], [2.766, 3.223, 5.384], [8.082, 9.222, 8.663], [2.188, 3.916, 7.753], [7.454, 7.842, 9.33], [1.491, 1.469, 11.327], [8.873, 7.211, 5.136], [7.969, 4.474, 8.13], [9.904, 9.843, 5.124], [2.728, 4.519, 6.338], [9.669, 4.427, 11.994], [0.227, 0.651, 5.665], [0.451, 7.987, 6.506], [4.494, 1.259, 5.202], [9.512, 2.21, 10.615], [9.059, 10.233, 9.479], [8.396, 4.459, 9.671], [3.171, 8.44, 8.965], [1.498, 1.467, 9.69], [0.674, 6.601, 12.662], [8.563, 2.838, 5.742], [4.347, 3.012, 11.669], [8.208, 5.837, 5.713], [7.222, 1.742, 9.652], [2.876, 1.287, 7.29], [8.591, 6.347, 13.231], [8.455, 3.114, 7.356], [5.592, 3.574, 5.608], [5.26, 6.467, 10.363], [9.53, 8.482, 5.952], [0.432, 0.506, 7.281], [6.58, 5.996, 5.665], [1.726, 0.815, 5.003], [2.877, 7.625, 10.366], [4.114, 5.325, 6.599], [0.811, 6.047, 8.292], [7.326, 1.817, 5.327], [1.415, 7.62, 13.7], [5.66, 0.844, 12.348], [4.586, 1.464, 11.404], [5.921, 7.938, 9.964], [1.43, 6.865, 7.04], [8.468, 0.996, 10.365], [1.761, 5.754, 5.889], [9.62, 3.822, 10.52], [0.498, 4.046, 9.773], [8.563, 4.352, 5.057], [6.043, 8.836, 11.27], [5.712, 1.647, 7.441], [4.779, 8.533, 8.928], [5.797, 2.002, 5.87], [2.559, 6.806, 14.547], [2.737, 7.598, 7.67], [9.898, 2.016, 5.361], [7.58, 2.743, 20.935], [9.054, 9.742, 22.319], [8.452, 10.12, 14.16], [9.055, 2.742, 22.32], [1.216, 7.992, 21.216], [6.287, 8.226, 19.131], [-0.151, 4.49, 22.687], [2.329, 6.242, 20.932], [1.072, 1.071, 19.053], [5.05, 6.244, 20.738], [7.908, 0.993, 22.748], [2.657, 4.492, 22.746], [7.578, 6.245, 20.936], [2.784, 9.265, 16.486], [4.612, 5.858, 18.545], [2.235, 7.647, 17.374], [-0.151, 7.992, 22.69], [4.289, 9.774, 13.871], [5.049, 9.742, 20.738], [4.851, 9.77, 18.7], [6.228, 4.465, 19.097], [-0.289, 6.025, 18.669], [-0.197, 2.741, 20.732], [5.097, 0.991, 22.695], [2.331, 2.742, 20.931], [7.909, 7.994, 22.748], [3.803, 2.741, 22.322], [5.649, 9.453, 16.81], [6.466, 0.993, 21.223], [2.656, 0.993, 22.745], [3.079, 3.912, 14.516], [1.063, 2.96, 16.541], [6.468, 4.493, 21.222], [0.346, 8.169, 14.761], [7.11, 7.92, 17.373], [-0.336, 10.182, 18.645], [-0.2, 9.741, 20.733], [6.047, 6.202, 17.008], [-0.199, 6.242, 20.733], [7.91, 4.494, 22.747], [9.389, 9.162, 15.571], [6.464, 7.993, 21.225], [1.218, 4.49, 21.216], [4.918, 1.709, 15.013], [4.898, 2.631, 18.584], [4.199, 0.093, 15.828], [3.272, 5.935, 16.953], [3.8, 9.741, 22.323], [0.825, 7.981, 18.92], [3.732, 7.845, 18.708], [0.702, 6.24, 16.902], [7.093, 6.274, 14.474], [1.217, 0.992, 21.216], [9.054, 6.242, 22.319], [7.786, 7.879, 15.428], [5.098, 4.491, 22.692], [8.446, 6.394, 17.728], [3.801, 6.24, 22.322], [5.052, 2.741, 20.738], [7.535, 4.529, 17.493], [2.06, 8.873, 12.901], [7.837, 4.601, 15.336], [2.656, 7.992, 22.744], [0.084, 0.073, 16.492], [-0.152, 0.993, 22.687], [6.012, 0.914, 19.154], [2.264, 0.65, 14.515], [8.947, 3.039, 16.909], [-0.236, 2.766, 18.549], [2.328, 9.742, 20.932], [7.577, 9.743, 20.935], [5.096, 7.992, 22.697], [5.666, 7.514, 13.702], [3.054, 3.808, 12.659], [6.348, 9.646, 12.954], [9.443, 0.744, 13.068], [9.368, 3.531, 15.214], [0.031, 4.81, 14.457], [4.886, 3.481, 15.193], [5.407, 5.016, 14.296], [5.697, 3.442, 16.89], [9.99, 2.003, 14.329], [8.958, 4.347, 18.962], [3.951, 0.949, 17.72], [3.682, 4.15, 18.802], [0.888, 1.43, 15.53], [3.497, 5.68, 12.228], [1.817, 4.822, 15.939], [0.948, 4.478, 19.069], [9.017, 1.161, 18.821], [8.815, 9.033, 17.538], [4.224, 6.405, 13.835]]}, "run_times": ["melt and quench of 2 cells with the learned potential PET-MAD, 64 runs (164 atoms): 2,055 to 5,384 s each on 4 vCPUs (AMD EPYC, Intel Xeon).", "r²SCAN relaxation, 128 runs (164 atoms): 103 to 858 s each on 16 vCPUs (AMD EPYC, Intel Xeon).", "HSE06 single point, 4 runs (164 atoms): 388 to 704 s each on 16 vCPUs (AMD EPYC, Intel Xeon)."]}